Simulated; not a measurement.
{"material": "amorphous B₆₄N₂₉H₇ at 3.092 g/cm³", "family": "covalent amorphous films", "design": {"base": "B", "second": "N", "second_percent": 29, "third": "H", "third_percent": 7, "fourth": null, "fourth_percent": 0, "packing": 103}, "nominal_atomic_percent": {"B": 64.0, "H": 7.0, "N": 29.0}, "method": "One cell of this glass, which learned potentials quenched from the melt and DFT then relaxed. One cell's values scatter about the glass's. Springs hindered gas molecules from forming while it was hot, and where there is Si they also hinder any O from bonding to C or H. The density is an input. So fast a quench leaves far more dangling bonds than a real film has, and the composition may really crystallise or unmix. VASP then calculated the cells in r²SCAN+rVV10 at one k-point, without spin. A cell counts as relaxed if no force is over 0.15 eV/Å. A learned potential proposes how the ions follow a strain or a field, and directions in which it slides are pinned. That can leave one cell's modulus a fifth too high. The moduli are Voigt's averages, an upper bound. Neighbours are counted within 0.4 Å of the sum of their covalent radii but not across four-membered rings, and their means are over the atoms other than hydrogen. The mean bond length averages each kind of bond's median, and leaves out bonds to hydrogen. The formation energy is from the elements' crystals and molecules, whose runs had their own cutoff and k-meshes, with no correction. The electrons' responses are plain r²SCAN's. The spectrum is of independent electrons on a finer mesh, with the empty bands raised by HSE06's shift. The index is at 633 nm, from ε∞ in a finite field, with that spectrum's dispersion. A defect's absorption can pull a cell's index below √ε∞.", "check_against_measurements": {"summary": "Against measurements on deposited films, at their measured densities, this method's mean error, and its root-mean-square error in a change, were: Young's modulus 15% high and 31% (9 cases, and 4 with no value); index 31% high and 76% (10 cases, and 7 with no value); dielectric constant κ 4% low and 23% (13 cases, and 1 with no value). Over amorphous materials of all sorts, they were 1% high and 2% for 50 bond lengths, and 1% high and 13% for 53 coordination numbers. The index did no better than predicting no change. No formation energy or thermal conductivity was compared.", "properties": {"Young's modulus": {"bar": "missed, with an error in a change of 31%, against a bar of 22% and 143% for predicting no change", "least_change_taken_as_resolved": "37%"}, "dielectric constant κ": {"bar": "missed, with an error in a change of 23%, against a bar of 15% and 40% for predicting no change", "least_change_taken_as_resolved": "27%"}, "mean bond length": {"bar": "missed, with an error in a change of 2.7% among films, against a bar of 2% and 22% for predicting no change", "least_change_taken_as_resolved": "4%"}, "mean coordination number": {"bar": "missed, with an error in a change of 13% (15% among films), against a bar of 10% and 69% for predicting no change", "least_change_taken_as_resolved": "17%"}}, "failed": {"refractive index": "an error in a change of 76%, against a bar of 3.5% and 18% for predicting no change"}}, "atoms_in_the_cell": {"B": 69, "H": 8, "N": 31}, "density_g_per_cm3": 3.092, "youngs_modulus_gpa": 561.566, "mean_coordination": 4.67, "mean_bond_length_angstrom": 1.632, "formation_energy_ev_per_atom": -0.266, "pressure_gpa": 32.292, "bulk_modulus_gpa": 360.188, "shear_modulus_gpa": 226.41, "hse06_gap_between_levels_at_gamma_ev": 1.209, "failures": ["It gave no response to a field. Its ε∞ was very uneven or far too large, as a level in the gap can make it, and is left out."], "structure_from_the_learned_potential": {"cubic_cell_side_angstrom": 8.609, "positions_angstrom": {"B": [[2.148, 2.839, 1.829], [8.528, 4.883, 7.253], [3.989, 4.242, 6.517], [3.397, 8.416, 8.073], [5.786, 4.732, 2.392], [3.549, 7.161, 3.461], [7.946, 4.034, 0.83], [6.154, 0.581, 8.25], [7.062, 2.474, 0.666], [1.339, 5.466, 2.495], [0.244, 3.223, 7.128], [7.574, 2.192, 6.482], [8.34, 7.119, 0.473], [5.987, 2.82, 6.847], [1.931, 7.886, 1.268], [5.761, 7.535, 7.868], [1.895, 5.786, 6.573], [1.165, 7.198, 5.972], [4.467, 0.568, 0.54], [5.536, 3.528, 4.409], [2.919, 5.104, 4.474], [8.534, 1.567, 7.679], [6.431, 7.571, 6.247], [2.276, 8.11, 5.076], [8.289, 0.102, 0.875], [2.304, 1.057, 4.668], [8.347, 6.607, 4.884], [5.963, 1.245, 6.758], [3.81, 0.748, 2.18], [3.852, 2.705, 3.907], [1.069, 1.911, 5.172], [0.76, 4.577, 5.939], [0.218, 4.533, 3.635], [6.779, 0.661, 2.86], [4.723, 2.707, 2.328], [4.146, 6.747, 5.959], [0.451, 7.704, 2.848], [5.853, 5.164, 6.543], [1.628, 3.139, 6.207], [7.465, 6.789, 7.601], [1.674, 0.557, 6.208], [3.236, 2.221, 7.787], [5.676, 8.078, 0.798], [7.901, 2.989, 2.056], [7.967, 1.81, 4.924], [3.817, 5.996, 8.219], [5.371, 4.188, 0.264], [1.825, 0.02, 3.427], [6.344, 2.159, 2.222], [1.521, 3.584, 4.572], [6.402, 0.791, 4.456], [5.363, 6.552, 1.726], [4.93, 1.852, 7.992], [4.586, 0.36, 4.806], [8.152, 7.691, 6.272], [0.231, 2.757, 3.805], [8.517, 0.751, 6.156], [1.306, 7.094, 4.184], [7.831, 4.633, 2.292], [5.828, 6.194, 4.191], [5.277, 8.595, 3.285], [1.467, 1.442, 8.445], [1.815, 4.188, 0.181], [3.535, 4.832, 1.626], [0.74, 0.911, 2.348], [6.68, 6.87, 0.583], [6.766, 2.361, 3.886], [6.732, 5.338, 1.245], [5.446, 0.765, 1.858]], "H": [[6.904, 5.026, 8.21], [3.644, 2.078, 5.78], [2.519, 7.633, 0.189], [7.08, 7.746, 3.774], [7.444, 4.705, 5.101], [3.398, 6.888, 1.405], [7.495, 6.328, 2.99], [1.7, 6.16, 8.502]], "N": [[8.051, 0.112, 2.414], [4.66, 3.973, 1.616], [5.825, 0.275, 5.699], [2.256, 2.704, 0.312], [8.367, 5.109, 4.953], [2.876, 3.773, 4.103], [5.595, 4.823, 3.769], [7.213, 6.751, 3.89], [4.734, 4.937, 7.751], [0.357, 4.189, 8.421], [5.397, 3.829, 5.921], [2.339, 6.108, 3.582], [7.17, 5.349, 7.233], [2.337, 5.518, 8.029], [0.867, 6.766, 1.647], [5.926, 2.96, 8.377], [2.158, 4.428, 1.7], [1.191, 0.508, 0.972], [4.18, 7.268, 7.439], [0.685, 2.367, 2.425], [3.331, 5.466, 5.819], [3.357, 2.118, 2.496], [3.706, 1.558, 4.862], [3.023, 3.179, 6.705], [7.514, 1.123, 0.123], [3.693, 7.707, 4.917], [5.039, 7.06, 3.149], [4.0, 6.126, 1.137], [2.487, 0.807, 7.442], [2.914, 8.178, 2.473], [5.608, 6.396, 5.683]]}}, "structure_relaxed_by_dft": {"cubic_cell_side_angstrom": 8.609, "positions_angstrom": {"B": [[2.157, 2.846, 1.807], [8.469, 4.892, 7.257], [3.966, 4.233, 6.479], [3.394, 8.432, 8.084], [5.907, 4.771, 2.366], [3.557, 7.171, 3.466], [7.897, 4.107, 0.803], [6.119, 0.555, 8.252], [7.041, 2.432, 0.648], [1.407, 5.452, 2.556], [0.255, 3.217, 7.087], [7.591, 2.195, 6.464], [8.337, 7.049, 0.549], [5.995, 2.79, 6.817], [1.948, 7.905, 1.277], [5.721, 7.52, 7.864], [1.911, 5.782, 6.548], [1.161, 7.227, 5.936], [4.487, 0.575, 0.538], [5.543, 3.486, 4.364], [2.992, 5.136, 4.466], [8.512, 1.516, 7.662], [6.438, 7.54, 6.255], [2.265, 8.153, 5.083], [8.25, 0.066, 0.886], [2.298, 1.109, 4.651], [8.401, 6.586, 4.881], [5.972, 1.194, 6.756], [3.824, 0.766, 2.151], [3.819, 2.708, 3.879], [1.084, 1.986, 5.173], [0.743, 4.633, 5.988], [0.271, 4.568, 3.588], [6.8, 0.701, 2.865], [4.762, 2.785, 2.398], [4.143, 6.75, 5.963], [0.478, 7.73, 2.867], [5.836, 5.118, 6.528], [1.64, 3.218, 6.181], [7.328, 6.748, 7.616], [1.692, 0.602, 6.195], [3.252, 2.241, 7.771], [5.667, 8.06, 0.837], [7.905, 2.944, 1.925], [8.026, 1.81, 4.937], [3.785, 5.989, 8.225], [5.134, 4.01, 0.174], [1.84, 0.066, 3.421], [6.351, 2.167, 2.23], [1.553, 3.564, 4.523], [6.255, 0.811, 4.448], [5.363, 6.49, 1.743], [4.918, 1.852, 7.972], [4.55, 0.34, 4.807], [8.152, 7.655, 6.349], [0.193, 2.771, 3.782], [8.463, 0.673, 6.135], [1.314, 7.111, 4.183], [7.723, 4.53, 2.373], [5.849, 6.174, 4.22], [5.28, 8.57, 3.28], [1.447, 1.446, 8.41], [1.788, 4.189, 0.163], [3.533, 4.838, 1.653], [0.75, 0.912, 2.343], [6.684, 6.921, 0.627], [6.778, 2.281, 3.899], [6.978, 5.47, 1.319], [5.459, 0.737, 1.847]], "H": [[6.879, 4.962, 8.273], [3.685, 2.072, 5.774], [2.521, 7.644, 0.182], [7.059, 7.784, 3.868], [7.482, 4.714, 5.065], [3.394, 6.893, 1.42], [7.48, 6.436, 3.036], [1.71, 6.156, 8.538]], "N": [[8.052, 0.106, 2.434], [4.713, 4.014, 1.603], [5.821, 0.235, 5.702], [2.239, 2.702, 0.298], [8.41, 5.108, 4.924], [2.913, 3.815, 4.076], [5.646, 4.807, 3.758], [7.222, 6.794, 3.969], [4.69, 4.912, 7.763], [0.341, 4.213, 8.421], [5.402, 3.795, 5.898], [2.397, 6.134, 3.588], [7.104, 5.293, 7.263], [2.322, 5.529, 8.02], [0.913, 6.776, 1.649], [5.947, 2.953, 8.344], [2.168, 4.421, 1.687], [1.172, 0.498, 0.939], [4.176, 7.266, 7.452], [0.662, 2.365, 2.399], [3.344, 5.477, 5.821], [3.38, 2.143, 2.475], [3.726, 1.572, 4.857], [3.014, 3.202, 6.7], [7.49, 1.085, 0.117], [3.67, 7.723, 4.934], [5.047, 7.049, 3.156], [3.982, 6.123, 1.147], [2.513, 0.828, 7.432], [2.94, 8.199, 2.47], [5.593, 6.364, 5.702]]}}, "run_times": ["melt and quenches on learned NEPs in LAMMPS, and an anneal on PET-MAD-S 1.6, 6 runs (106 to 108 atoms): 8,154 to 8,608 s each on 4 vCPUs (AMD EPYC).", "r²SCAN+rVV10 relaxation in VASP, 6 runs (106 to 108 atoms): 269 to 568 s each on 16 vCPUs (AMD EPYC, Intel Xeon).", "r²SCAN response to a field in VASP, 3 runs (106 to 108 atoms): 543 to 676 s each on 16 vCPUs (AMD EPYC, Intel Xeon).", "a step, with no result: 2,624 s on 16 vCPUs (AMD EPYC).", "r²SCAN+rVV10 elastic constants in VASP, 5 runs (106 to 108 atoms): 422 to 937 s each on 16 vCPUs (AMD EPYC, Intel Xeon).", "HSE06 levels in VASP, 4 runs (106 to 108 atoms): 48 to 95 s each on 16 vCPUs (AMD EPYC, Intel Xeon).", "r²SCAN optical spectrum in VASP, 4 runs (106 to 108 atoms): 218 to 248 s each on 16 vCPUs (AMD EPYC, Intel Xeon).", "r²SCAN+rVV10 force constants in VASP, 2 runs (108 atoms): 521 to 594 s each on 16 vCPUs (AMD EPYC, Intel Xeon).", "r²SCAN response to a field in VASP, with no result: 2,048 s on 16 vCPUs (AMD EPYC).", "r²SCAN+rVV10 elastic constants in VASP, with no result: 831 s on 16 vCPUs (AMD EPYC)."]}